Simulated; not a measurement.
{"formula": "V6O5F19", "space_group": "P1", "property": "orbital make-up of the electronic states", "method": {"name": "r²SCAN+U+rVV10 (U = 1 eV on V), with Löwdin's projections of the states", "program": "our DFT code", "known_error": "In our tests on eleven compounds of Cr to Ni, VASP's U, which acts on other orbitals than our DFT code's, gave the d states 1 to 9 points more of the valence edge, in one made the lowest empty state another band's, and moved the d states' centre up by up to 0.4 eV and the anion's p down by up to 0.6 in the five where those were compared, while another choice of orbitals often changes a share by 10 to 60% of itself."}, "notes": ["Our DFT code projects the states on free atoms' orbitals, made orthogonal by Löwdin's method, and our own script averages over energy, so counts and shares are approximate.", "A shell's centre is the mean energy of the middle 80% of its filled states, over all its element's atoms, and its marks are the means around their 10% and 90% points. Its count includes its share of the bonds, so a formally empty shell has one too.", "What a shell has below the lowest energy that is counted, as in the 2s bands of N, O and F, is left out, so its count can be short.", "Energies are from the valence-band top, and states are counted down to −12 eV. A shell may have gaps between its marks, so its centre is a mean and needn't be a level. Weight in a distant band can pull a mark far out, and the centre too.", "The U lowers the filled states of the shell that it acts on and raises the empty ones, so these figures depend on its size.", "The shares of the highest filled and the lowest empty state are means over any states that are degenerate with them. Those within 0.3 eV can differ, since a flatter band nearby can outweigh that state.", "The rest of the states lies in shells that aren't named, such as most elements' outer s, or in no orbital, as between the atoms. Most metals' empty p shells aren't projected on, so their neighbours' counts and shares take in part of that weight.", "The remaining notes are on the crystal's structure and ground state.", "In our tests on five chlorides and bromides, the gap in r²SCAN with a U was up to 1.5 eV too narrow. We have tested no fluoride, whose gap may be several eV too narrow.", "r²SCAN+U+rVV10 can choose the wrong magnetic order, or give one to a crystal that really has none.", "A U can give moments to a compound with one d electron that really has none, as it does the metal SrVO₃, and VO₂, whose ions really pair."], "caution": "The crystal's structure or ground state is in some doubt; see the notes after the results.", "values": {"filled_shells": {"V 3d": {"electrons_per_atom": 2.7, "centre_eV": -4.66, "lower_mark_eV": -6.0, "upper_mark_eV": -2.2}, "O 2p": {"electrons_per_atom": 4.5, "centre_eV": -3.38, "lower_mark_eV": -5.5, "upper_mark_eV": -1.7}, "F 2p": {"electrons_per_atom": 5.4, "centre_eV": -3.72, "lower_mark_eV": -5.6, "upper_mark_eV": -2.2}}, "shares_within_0.3_eV_of_the_valence_band_top_percent": {"V 3d": 73, "F 2p": 24, "O 2p": 2, "the rest": 2}, "shares_within_0.3_eV_of_the_conduction_band_bottom_percent": {"V 3d": 75, "F 2p": 16, "O 2p": 7, "the rest": 2}, "shares_of_the_highest_filled_state_percent": {"V 3d": 71, "F 2p": 25, "O 2p": 3, "the rest": 2}, "shares_of_the_lowest_empty_state_percent": {"V 3d": 78, "F 2p": 21, "the rest": 1}}, "structure": {"cell": {"a": 5.477, "b": 5.464, "c": 12.217, "alpha": 77.1, "beta": 89.86, "gamma": 88.96}, "sites": [["V", "1a", 0, 0, 0], ["V", "1a", 0.0299, 0.3085, 0.3331], ["V", "1a", 0.1571, 0.6742, 0.6663], ["V", "1a", 0.5028, 0.5509, 1.0001], ["V", "1a", 0.556, 0.8343, 0.3331], ["V", "1a", 0.6602, 0.2251, 0.6664], ["O", "1a", 0.2908, 0.7566, 1.0003], ["O", "1a", 0.3695, 0.4688, 0.6661], ["O", "1a", 0.7915, 0.7995, -0.0003], ["O", "1a", 0.8242, 0.1064, 0.3331], ["O", "1a", 0.8688, 0.4257, 0.6664], ["F", "1a", 0.0749, 0.6221, 0.8071], ["F", "1a", 0.0814, 0.292, 0.4748], ["F", "1a", 0.0833, 0.9566, 0.1405], ["F", "1a", 0.3226, 0.9464, 0.6666], ["F", "1a", 0.3278, 0.6027, 0.3331], ["F", "1a", 0.3371, 0.2788, 1.0001], ["F", "1a", 0.3067, 0.0958, 0.3335], ["F", "1a", 0.5765, 0.1296, 0.8067], ["F", "1a", 0.5826, 0.7961, 0.4771], ["F", "1a", 0.5875, 0.4619, 0.1407], ["F", "1a", 0.5766, 0.2684, 0.526], ["F", "1a", 0.5816, 0.9409, 0.1892], ["F", "1a", 0.5848, 0.6027, 0.8593], ["F", "1a", 0.8194, 0.5916, 0.3329], ["F", "1a", 0.8275, 0.945, 0.6669], ["F", "1a", 0.8327, 0.2801, -0.0004], ["F", "1a", 1.0734, 0.7644, 0.5256], ["F", "1a", 1.0818, 0.4327, 0.1914], ["F", "1a", 1.0839, 0.0959, 0.8598]], "relaxed_in": "r²SCAN+U+rVV10 (U = 1 eV on V)", "starting_structure": "a calculated one from the Materials Project"}, "ground_state": {"method": "r²SCAN+U+rVV10", "program": "our DFT code", "energy_above_hull_meV_per_atom": 15, "magnetic_order": "antiferromagnetic"}, "notes_on_the_results": {"notes": ["The remaining notes are on the crystal's structure and ground state.", "The crystal's relaxation moved far from the starting structure.", "The electrons with a U may settle in several states, and this is the lowest that a search found in this cell."]}, "run_times": {"this_property": ["Our DFT code, r²SCAN+U+rVV10 single point with density of states (60 atoms, 48 k-points, 320-point k-mesh for the density of states, spin-polarised): 23 min on 16 vCPUs (AMD EPYC)."]}}